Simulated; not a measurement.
{"formula": "LiSrInF6", "space_group": "P312", "property": "relaxed structure and formation energy", "method": {"name": "r²SCAN", "program": "dft", "known_error": "On oxides and halides in our tests, it missed measured formation enthalpies by 0.07 eV per atom and volumes by 1% on average. Its competing phases and elements may have used any of our builds. Put on one zero, their energies agreed within 0.13 meV per atom in nine of ten, but about one magnetic run in fifty ended in another state."}, "notes": ["A learned potential took the relaxation's first steps, and DFT finished it. No distortion of lower symmetry was looked for, except any that an order of spins or orbitals brings, so the crystal may be unstable against one.", "The hull is built from a list of measured and predicted phases of these elements, in the same method. Most of those were relaxed by a learned potential and then loosely by DFT, which in a few left the potential's cell as it was.", "The formation energy is relative to bcc Li, fcc Sr (ferromagnetic in r²SCAN, unlike the real metal; the moments lower that metal by about 8 meV per Sr atom), tetragonal In and F₂ molecules.", "Our list of phases has no other structure of this formula, so none was compared.", "The gap of a halide in r²SCAN is typically 25 to 35% too narrow, by our tests."], "structure": {"cell": {"a": 5.341, "c": 5.288}, "sites": [["Li", "1a", 0, 0, 0], ["Sr", "1d", "1/3", "2/3", 0.5], ["In", "1e", "2/3", "1/3", 0], ["F", "6l", 0.3287, 0.0248, 0.2166]], "relaxed_in": "r²SCAN", "before_relaxation": {"source": "a calculated one from the Alexandria database", "space_group": "P312", "cell": {"a": 5.447, "c": 5.314}, "sites": [["Li", "1a", 0, 0, 0], ["Sr", "1d", "1/3", "2/3", 0.5], ["In", "1e", "2/3", "1/3", 0], ["F", "6l", 0.3308, 0.0248, 0.2181]]}}, "values": {"formation_energy_eV_per_atom": -3.36, "energy_above_hull_meV_per_atom": 34, "cohesive_energy_eV_per_atom": 4.59, "band_gap_eV": 6.45, "gap_is_direct": false, "least_direct_gap_eV": 6.5, "density_g_per_cm3": 4.11, "volume_Å3_per_atom": 14.51, "magnetic_order": "none", "dimensions_of_bonding": 3, "is_polar": false, "nearest_neighbours_Å": {"Li–F": 2.04, "In–F": 2.08, "Sr–F": 2.44}, "neighbours": {"Li": "6 F at 2.04 Å [LiF₆ octahedron, angles 84 to 93°]", "Sr": "6 F at 2.44 Å [SrF₆ octahedron, angles 86 to 94°]", "In": "6 F at 2.08 Å [InF₆ octahedron, angles 82 to 93°]", "F": "1 Li at 2.04 Å, 1 In at 2.08 Å and 1 Sr at 2.44 Å"}, "shortest_distances_of_other_pairs_Å": {"Li–In": 3.08}, "lowest_mixture_of_other_formulas": [{"formula": "Sr2InF7", "space_group": "P2_1/c", "share_of_atoms": 0.556, "formation_energy_eV_per_atom": -3.703, "structure_is_from": "the Materials Project"}, {"formula": "LiInF4", "space_group": "I4_1/a", "share_of_atoms": 0.333, "formation_energy_eV_per_atom": -2.953, "structure_is_from": "our own calculations"}, {"formula": "LiF", "space_group": "Fm-3m", "share_of_atoms": 0.111, "formation_energy_eV_per_atom": -3.171, "structure_is_from": "the Materials Project"}], "energy_above_that_mixture_meV_per_atom": 34}, "notes_on_the_results": {"notes": ["Through its 6 F, Li shares edges with 3 In, and corners with 6 Sr. Through its 6 F, Sr shares corners with 6 Li and 6 In. Through its 6 F, In shares edges with 3 Li, and corners with 6 Sr.", "No moments survive from a start with parallel spins.", "The band gap is indirect, from a point near k = (0.31, −0.15, 0.01) to Γ. The least direct gap lies at Γ. Here k is in the reciprocal axes of the conventional cell."]}, "run_times": {"relaxation_and_ground_state": ["The learned potential PET-MAD, first guess at the structure, which DFT may not use (9 atoms): 19 s on 4 vCPUs (AMD EPYC).", "r²SCAN single point, 2 runs (9 atoms): 13 s (81 k-points, spin-polarised) and 14 s (7×7×7 k-mesh) on 4 vCPUs (Intel Xeon).", "r²SCAN relaxation (9 atoms, 81 k-points, 5 steps): 17 s on 4 vCPUs (Intel Xeon).", "r²SCAN single point with band energies, 2 runs (9 atoms, 81 k-points): 14 s (bands at 33 k-points) and 19 s (bands at 66 k-points) on 4 vCPUs (Intel Xeon).", "Together these used 6.4 vCPU-minutes."]}}